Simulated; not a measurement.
{"formula": "La2NiGe", "space_group": "Pnma", "property": "electric field gradients and quadrupole couplings", "method": {"name": "r²SCAN", "program": "our DFT code", "known_error": "In our tests on 74 crystals, 83 quadrupole couplings of various elements lay typically 10% from the measured ones, and within 25% four times in five, though small ones can be far off."}, "notes": ["The gradients are for atoms at rest. Vzz is the tensor's principal value of largest size. A coupling is the size of eQVzz/h, for the isotope's tabulated quadrupole moment Q (Stone, IAEA, INDC(NDS)-0833, 2021). A site's number counts its element's sites in the structure's order.", "The gradient at Ni is less sure than the known error says. In our repeats of gradients over 0.3 × 10²¹ V/m² that passed our other checks, our DFT code's and VASP's sizes differed by over a quarter at 17 of 48 sites of Ni and 12 of 44 of Ir, against 4% of all others."], "caution": "Some of these results are doubtful; see the notes after them.", "values": {"sites": {"La1": {"Vzz_1e21_V_per_m2": 18.1, "asymmetry": 0.3, "Vzz_axis": "towards a neighbouring Ni", "isotope": "139La", "quadrupole_coupling_size_MHz": 90.1, "highest_NQR_line_MHz": 19.1}, "La2": {"Vzz_1e21_V_per_m2": -7.18, "asymmetry": 0.54, "Vzz_axis": "at 60° to its shortest bond (to Ni)", "isotope": "139La", "quadrupole_coupling_size_MHz": 35.8, "highest_NQR_line_MHz": 7.43}, "Ni": {"Vzz_1e21_V_per_m2": 10.9, "asymmetry": 0.02, "isotope": "61Ni", "quadrupole_coupling_size_MHz": 42.9, "highest_NQR_line_MHz": 21.4}, "Ge": {"Vzz_1e21_V_per_m2": 2.47, "asymmetry": 0.02, "isotope": "73Ge", "quadrupole_coupling_size_MHz": 11.7, "highest_NQR_line_MHz": 1.95}}}, "structure": {"cell": {"a": 8.099, "b": 4.447, "c": 11.254}, "sites": [["La", "4c", 0.0454, 0.25, 0.2027], ["La", "4c", 0.2951, 0.25, 0.9575], ["Ni", "4c", 0.4213, 0.25, 0.5264], ["Ge", "4c", 0.172, 0.25, 0.6622]], "relaxed_in": "r²SCAN", "starting_structure": "a guess, made by putting other elements into another crystal's structure, and relaxing or resizing it with learned potentials"}, "ground_state": {"method": "r²SCAN", "program": "our DFT code", "energy_above_hull_meV_per_atom": 1, "magnetic_order": "none"}, "notes_on_the_results": {"notes": ["At Ni and Ge, a coarser mesh of k-points may change the gradient by up to a quarter, or by 0.04 × 10²¹ V/m² where it is small."]}, "run_times": {"this_property": ["Our DFT code, r²SCAN single point with electric field gradients, 2 runs (16 atoms): 26 s (240 k-points) and 44 s (490 k-points) on 16 vCPUs (AMD EPYC)."]}}